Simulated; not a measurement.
{"formula": "ZrNi5", "space_group": "F-43m", "property": "cell", "units": {"volume": "Å³ per atom", "a": "Å"}, "notes": ["A calculated cell leaves out zero-point and thermal expansion, unless its method names them.", "The starting structure is a calculated one from the Materials Project, with 6 atoms in the primitive cell.", "Each ground state has the lowest of a few collinear magnetic orders, which needn't be the real crystal's.", "A method without structure_from relaxed the crystal itself. Its time sums all of its runs on this crystal, with any search of magnetic orders. A method with structure_from starts from that ground state, whose runs its time leaves out, and so does one with relaxed_again_from, which then relaxes the crystal by its own method. Runs on elements and free atoms, which many crystals share, are mostly left out too. Machines differ, so like runs' times can differ severalfold. K-points are counted before symmetry."], "calculated": {"the local density approximation": [{"method": "LDA", "program": "our DFT code", "values": {"volume": 11.65, "a": 6.539}, "magnetic_order": "none", "vCPU_hours": 0.17, "longest_run": "Our DFT code, LDA single point (12 atoms, 256 k-points, spin-polarised, light settings): 20 s on 4 vCPUs (Intel Xeon)"}], "GGAs": [{"method": "BLYP", "program": "our DFT code", "values": {"volume": 13.12, "a": 6.803}, "magnetic_order": "ferromagnetic", "vCPU_hours": 0.23, "longest_run": "Our DFT code, BLYP single point (12 atoms, 216 k-points, spin-polarised, light settings): 68 s on 4 vCPUs (Intel Xeon)"}, {"method": "PBE", "program": "our DFT code", "values": {"volume": 12.56, "a": 6.705}, "magnetic_order": "ferromagnetic", "vCPU_hours": 0.16, "longest_run": "Our DFT code, PBE single point (12 atoms, 256 k-points, spin-polarised, light settings): 42 s on 4 vCPUs (Intel Xeon)"}, {"method": "PBEsol", "program": "our DFT code", "values": {"volume": 12.02, "a": 6.607}, "magnetic_order": "ferromagnetic, undecided", "vCPU_hours": 0.19, "longest_run": "Our DFT code, PBEsol single point (12 atoms, 256 k-points, spin-polarised, light settings): 23 s on 4 vCPUs (Intel Xeon)"}, {"method": "revPBE", "program": "our DFT code", "values": {"volume": 12.79, "a": 6.746}, "magnetic_order": "ferromagnetic", "vCPU_hours": 0.21, "longest_run": "Our DFT code, revPBE single point (12 atoms, 216 k-points, spin-polarised, light settings): 58 s on 4 vCPUs (Intel Xeon)"}, {"method": "RPBE", "program": "our DFT code", "values": {"volume": 12.89, "a": 6.763}, "magnetic_order": "ferromagnetic", "vCPU_hours": 0.2, "longest_run": "Our DFT code, RPBE single point (12 atoms, 216 k-points, spin-polarised, light settings): 52 s on 4 vCPUs (Intel Xeon)"}], "GGAs with dispersion forces": [{"method": "BEEF-vdW", "program": "VASP 6.6.1", "values": {"volume": 12.79, "a": 6.746}, "magnetic_order": "ferromagnetic"}, {"method": "optB86b-vdW", "program": "VASP 6.6.1", "values": {"volume": 12.26, "a": 6.652}, "magnetic_order": "none"}, {"method": "optB88-vdW", "program": "VASP 6.6.1", "values": {"volume": 12.49, "a": 6.693}, "magnetic_order": "none"}, {"method": "PBE+D3", "program": "our DFT code", "values": {"volume": 12.15, "a": 6.631}, "magnetic_order": "ferromagnetic, undecided", "vCPU_hours": 0.16, "longest_run": "Our DFT code, PBE+D3 single point (12 atoms, 216 k-points, spin-polarised, light settings): 42 s on 4 vCPUs (Intel Xeon)"}, {"method": "rev-vdW-DF2", "program": "VASP 6.6.1", "values": {"volume": 12.31, "a": 6.661}, "magnetic_order": "none"}, {"method": "revPBE+D3", "program": "our DFT code", "values": {"volume": 11.99, "a": 6.603}, "magnetic_order": "ferromagnetic, undecided", "vCPU_hours": 0.18, "longest_run": "Our DFT code, revPBE+D3 single point (12 atoms, 216 k-points, spin-polarised, light settings): 50 s on 4 vCPUs (Intel Xeon)"}, {"method": "rVV10", "program": "VASP 6.6.1", "values": {"volume": 12.77, "a": 6.742}, "magnetic_order": "ferromagnetic"}, {"method": "vdW-DF-cx", "program": "VASP 6.6.1", "values": {"volume": 12.11, "a": 6.623}, "magnetic_order": "none"}, {"method": "vdW-DF2", "program": "VASP 6.6.1", "values": {"volume": 13.5, "a": 6.868}, "magnetic_order": "ferromagnetic, undecided"}, {"method": "vdW-DF3-opt2", "program": "VASP 6.6.1", "values": {"volume": 12.27, "a": 6.653}, "magnetic_order": "none"}], "meta-GGAs": [{"method": "LAK", "program": "VASP 6.6.1", "values": {"volume": 12.98, "a": 6.779}, "magnetic_order": "ferromagnetic"}, {"method": "MS2", "program": "VASP 6.6.1", "notes": ["In our tests on magnetic metals, MS2's runs in VASP on one structure settled in states up to 0.17 eV per atom apart."], "values": {"volume": 12.16, "a": 6.634}, "magnetic_order": "ferromagnetic"}, {"method": "OFR2", "program": "VASP 6.6.1", "values": {"volume": 12.07, "a": 6.616}, "magnetic_order": "ferromagnetic"}, {"method": "revTPSS", "program": "VASP 6.6.1", "values": {"volume": 12.02, "a": 6.607}, "magnetic_order": "ferromagnetic"}, {"method": "r²SCAN", "program": "our DFT code", "values": {"volume": 12.24, "a": 6.647}, "magnetic_order": "ferromagnetic", "vCPU_hours": 1.1, "longest_run": "Our DFT code, r²SCAN single point (6 atoms, 432 k-points, spin-polarised, light settings): 84 s on 4 vCPUs (Intel Xeon)"}, {"method": "r²SCAN", "program": "VASP 6.6.1", "values": {"volume": 12.23, "a": 6.646}, "magnetic_order": "ferromagnetic"}, {"method": "r²SCAN+D3", "program": "our DFT code", "values": {"volume": 12.05, "a": 6.614}, "magnetic_order": "ferromagnetic", "vCPU_hours": 2.7, "longest_run": "Our DFT code, r²SCAN+D3 relaxation (12 atoms, 256 k-points, spin-polarised, 5 steps): 7.3 min on 16 vCPUs (Intel Xeon)"}, {"method": "r²SCAN+D4", "program": "our DFT code", "values": {"volume": 12.15, "a": 6.631}, "magnetic_order": "ferromagnetic", "vCPU_hours": 0.87, "longest_run": "Our DFT code, r²SCAN+D4 single point (6 atoms, 432 k-points, spin-polarised, light settings): 91 s on 4 vCPUs (Intel Xeon)"}, {"method": "r²SCAN+rVV10", "program": "our DFT code", "values": {"volume": 12.12, "a": 6.625}, "magnetic_order": "ferromagnetic", "vCPU_hours": 0.85, "longest_run": "Our DFT code, r²SCAN+rVV10 single point (6 atoms, 432 k-points, spin-polarised, light settings): 82 s on 4 vCPUs (Intel Xeon)"}], "hybrid functionals": [{"method": "B3LYP", "program": "our DFT code", "values": {"volume": 12.86, "a": 6.758}, "magnetic_order": "ferromagnetic", "vCPU_hours": 18, "longest_run": "Our DFT code, B3LYP single point (12 atoms, 108 k-points, spin-polarised): 17 min on 16 vCPUs (AMD EPYC)"}, {"method": "HSE06", "program": "our DFT code", "values": {"volume": 12.45, "a": 6.686}, "magnetic_order": "ferromagnetic", "vCPU_hours": 7.8, "longest_run": "Our DFT code, HSE06 single point (12 atoms, 108 k-points, spin-polarised): 15 min on 16 vCPUs (Intel Xeon)"}, {"method": "HSE06+D3", "program": "our DFT code", "values": {"volume": 11.9, "a": 6.586}, "magnetic_order": "ferromagnetic", "vCPU_hours": 5.3, "longest_run": "Our DFT code, HSE06+D3 single point (12 atoms, 108 k-points, spin-polarised): 6.5 min on 16 vCPUs (AMD EPYC)"}, {"method": "HSEsol", "program": "our DFT code", "values": {"volume": 12.03, "a": 6.61}, "magnetic_order": "ferromagnetic", "vCPU_hours": 8.3, "longest_run": "Our DFT code, HSEsol single point (12 atoms, 108 k-points, spin-polarised): 9.3 min on 16 vCPUs (AMD EPYC)"}, {"method": "PBE0", "program": "our DFT code", "values": {"volume": 12.45, "a": 6.686}, "magnetic_order": "ferromagnetic", "vCPU_hours": 9.8, "longest_run": "Our DFT code, PBE0 single point (12 atoms, 108 k-points, spin-polarised): 19 min on 16 vCPUs (Intel Xeon)"}, {"method": "r²SCAN0", "program": "our DFT code", "values": {"volume": 12.83, "a": 6.752}, "magnetic_order": "antiferromagnetic", "vCPU_hours": 22, "longest_run": "Our DFT code, r²SCAN0 relaxation (12 atoms, 108 k-points, spin-polarised, 7 steps): 41 min on 16 vCPUs (Intel Xeon)"}, {"method": "r²SCANh", "program": "our DFT code", "values": {"volume": 12.26, "a": 6.651}, "magnetic_order": "ferromagnetic", "vCPU_hours": 11, "longest_run": "Our DFT code, r²SCANh relaxation (12 atoms, 108 k-points, spin-polarised, 5 steps): 17 min on 16 vCPUs (Intel Xeon)"}]}, "without_a_value": [{"methods": ["AM05 in VASP"], "why": "It gave no result. The electrons did not reach self-consistency."}, {"methods": ["PBE+U in our DFT code"], "why": "Our set-up doesn't run it: PBE+U's Hubbard U and elements' energies were fitted to oxides, and don't hold in an alloy."}, {"methods": ["SCAN in VASP"], "why": "Our set-up doesn't run it."}]}